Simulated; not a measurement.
{"formula": "PtGeSe", "space_group": "Pca2_1", "property": "point defect", "of": {"defect": "I on Se's site"}, "method": {"name": "r²SCAN supercell at one k-point, searched from several starting structures in PBEsol, corrected for its size, and set against HSE06's band edges", "program": "VASP 6.6.1, with our DFT code for the band edges and the permittivity, and pydefect 0.10.1 for the correction", "known_error": "Twenty donors' levels were 0.15 eV from measured ones on average, but the seven deeper than 0.1 eV were 0.4 off and the worst 1.4; formation energies were 0.5 eV off for Schottky and Frenkel pairs, nearly all in halides, and a like calculation of neutral oxygen vacancies was 0.8 eV off."}, "notes": ["Charges from +1 to −1 were calculated, in a supercell of 48 atoms whose images lie 10.5 Å apart. There, at one mean-value k-point, away from Γ, VASP relaxed eight defect structures with PBEsol, and then, with r²SCAN, the best at each charge that the defect held. A relaxation stops, often at its first step in the second functional, once it is predicted to gain under 4 meV more in the first or 8 meV in the second, and that gain is counted. One that runs out of steps may have up to 50 meV left. The size correction (after Kumagai and Oba) uses a static permittivity of 23 to 26 by axis.", "I₂ is taken as no richer than at 1000 K and 1 bar, and all else is at 0 K.", "Only the nearest neighbours are listed, so longer bonds may be left out."], "caution": "Some of these results are doubtful; see the notes after them.", "values": {"host_band_gap_eV": 0.85, "stable_charges": [1, 0], "further_charges_may_be_stable": true, "transition_levels": [{"charges": "+1/0", "above_valence_band_eV": 0.85, "below_conduction_band_eV": 0.01, "kind": "shallow donor"}], "formation_energy_with_fermi_level_at_valence_band_top_eV": {"+1": 1.04, "0": 1.89}, "formation_energy_with_fermi_level_in_mid_gap_eV": 1.47, "growth_for_these_energies": {"favours_the_defect": "most", "chemical_potentials_from_elements_at_0_K_eV": {"I": -1.06, "Se": -0.91}, "in_equilibrium_with": ["I₂ gas at 1000 K and 1 bar", "solid PtGe from the Materials Project"]}}, "structure": {"cell": {"a": 6.054, "b": 6.111, "c": 6.025}, "sites": [["Pt", "4a", -0.0095, 0.2605, 0], ["Ge", "4a", 0.1177, 0.6253, 0.1212], ["Se", "4a", 0.1166, 0.1368, 0.3886]], "relaxed_in": "r²SCAN", "starting_structure": "a measured one from the Crystallography Open Database"}, "ground_state": {"method": "r²SCAN", "program": "our DFT code", "energy_above_hull_meV_per_atom": 0, "magnetic_order": "none"}, "notes_on_the_results": {"notes": ["Aligned by the mean electrostatic potential, HSE06's valence-band top lies 0.16 eV below r²SCAN's, and its conduction-band bottom 0.08 eV above r²SCAN's, whose gap is 0.61 eV with the supercell's settings. These values leave out spin–orbit coupling, which hardly changes the ground state's gap. Unless it is said below, a deep level stays put while those edges move, so its depth changes by that edge's shift.", "The level (+1/0) is shallow: no deeper state of its electron was found by a search that began in PBEsol, and a hydrogen-like model with a calculated band mass of 0.19 free-electron masses binds it by under 0.01 eV.", "At a charge of +1, it has 3 Pt at 2.65 to 2.69 Å and 1 Ge at 2.71 Å, where Se had 1 Ge at 2.47 Å and 3 Pt at 2.58 to 2.60 Å.", "This method can miss carriers that trap themselves on low-spin Co in its oxides, so it may miss one on Pt here, and a shallow level may in truth be deep. At a charge of −1 the extra electrons spread widely from each of the search's usual starting structures that settled in PBEsol, whose conduction band lies too low. So four distorted starting structures were relaxed again at a k-point where that band lies 0.17 eV higher. None gave a settled structure with those electrons localised in the gap. A DX centre isn't ruled out.", "The remaining notes are on the crystal's structure and ground state.", "At its size, the gap in r²SCAN is typically 20 to 40% too narrow, by our tests, and can be under half the real one."]}, "run_times": {"this_property": ["Our DFT code, HSE06 single point with band energies (12 atoms, 5×5×5 k-mesh, bands at 6 k-points): 4.4 min on 16 vCPUs (AMD EPYC).", "Our DFT code, HSE06 single point (12 atoms, 5×5×5 k-mesh): 2.8 min on 16 vCPUs (AMD EPYC).", "Our DFT code, r²SCAN single point with band energies (12 atoms, 5×5×5 k-mesh, bands at 4 k-points): 18 s on 4 vCPUs (AMD EPYC).", "Our DFT code, r²SCAN DFPT Γ-point phonons, permittivity and Born charges with their ground state (12 atoms, 96 k-points, 8×8×8 k-mesh for the density and further k-points of its own for the field's response): 3.2 min on 16 vCPUs (AMD EPYC).", "pydefect, finite-size charge corrections, 7 runs: 2 to 3 s each on 4 vCPUs (AMD EPYC), summing to 15 s.", "Its runs, timed or not, include those on the perfect crystal, and any on an element, but not those behind its hull of competing phases."]}}